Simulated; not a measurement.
{"formula": "Pt2Cu5Ga", "space_group": "Pbam", "property": "electric field gradients and quadrupole couplings", "method": {"name": "r²SCAN", "program": "dft", "known_error": "These runs use's own PAW data, which differ from the ground state's."}, "notes": ["The gradients are for atoms at rest. Vzz is the tensor's principal value of largest size. A coupling is the size of eQVzz/h, for the isotope's tabulated quadrupole moment Q (Stone, IAEA, INDC(NDS)-0833, 2021). A site's number counts its element's sites in the structure's order.", "Spin–orbit coupling is left out, which can move the gradients at and beside Pt. In our tests it moved some heavy elements' by next to nothing, and Bi's in Bi₂Se₃ by over half.", "We haven't compared a gradient at Pt with measurement, so the known error doesn't cover it."], "caution": "Some of these results are doubtful; see the notes after them.", "values": {"sites": {"Pt": {"Vzz_1e21_V_per_m2": -7.75, "asymmetry": 0.31, "Vzz_axis": "at 89° to its shortest bond (to Ga)"}, "Cu1": {"Vzz_1e21_V_per_m2": 4.23, "asymmetry": 0.35, "isotope": "63Cu", "quadrupole_coupling_size_MHz": 22.5, "highest_NQR_line_MHz": 11.5}, "Cu2": {"Vzz_1e21_V_per_m2": 3.55, "asymmetry": 0.4, "isotope": "63Cu", "quadrupole_coupling_size_MHz": 18.9, "highest_NQR_line_MHz": 9.69}, "Cu3": {"Vzz_1e21_V_per_m2": 2.97, "asymmetry": 0.28, "isotope": "63Cu", "quadrupole_coupling_size_MHz": 15.8, "highest_NQR_line_MHz": 8.0}, "Ga": {"Vzz_1e21_V_per_m2": 7.45, "asymmetry": 0.09, "isotope": "69Ga", "quadrupole_coupling_size_MHz": 30.8, "highest_NQR_line_MHz": 15.4}}}, "structure": {"cell": {"a": 5.262, "b": 10.514, "c": 3.696}, "sites": [["Pt", "4g", 0.2324, 0.3792, 0], ["Cu", "2b", 0, 0, 0.5], ["Cu", "4g", 0.2289, 0.1309, 0], ["Cu", "4h", 0.0188, 0.7518, 0.5], ["Ga", "2d", 0, 0.5, 0.5]], "relaxed_in": "r²SCAN", "starting_structure": "a calculated one from the Alexandria database"}, "ground_state": {"method": "r²SCAN", "program": "dft", "energy_above_hull_meV_per_atom": 0, "magnetic_order": "none"}, "notes_on_the_results": {"notes": ["By Löwdin's projections in the DFT code, Pt's d orbitals hold 9.18 electrons, and dxy + dx²−y² − (dxz + dyz)/2 − dz² is −0.06, with z along the axis of Vzz. These counts move charge from anions to cations, so they compare only between sites with like neighbours, and to about 0.03 electron. A positive imbalance makes Vzz more positive, but uneven p orbitals, which aren't counted, often outweigh it.", "The gradient at Pt is what is left of large parts that cancel.", "At Cu1, Cu2, Cu3 and Ga, a coarser mesh of k-points may change the gradient by up to a quarter, or by 0.04 × 10²¹ V/m² where it is small."]}, "run_times": {"this_property": ["r²SCAN single point with electric field gradients (16 atoms, 900 k-points): 3.0 min on 4 vCPUs (Intel Xeon).", "r²SCAN single point with electric field gradients on a coarser k-mesh as a check (16 atoms, 420 k-points): 91 s on 4 vCPUs (Intel Xeon).", "r²SCAN single point (16 atoms, 420 k-points): 21 s on 16 vCPUs (AMD EPYC).", "Together these used 24 vCPU-minutes."]}}